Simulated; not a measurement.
{"subject": "Diffusion of S in place of Ni, with one Ni vacancy, along the coincidence interface of NiAl(110) with Ta-terminated WC-type TaN(0001)", "series": ["Vacancies, alone or with a guest, diffusing along the coincidence interface of NiAl(110) with Ta-terminated WC-type TaN(0001), in which the moving element changes", "Diffusion of S in place of Ni, with one Ni vacancy, along interfaces of NiAl (CsCl type), in which the liner or cap changes"], "method": "Plane-wave PAW r²SCAN, at a cutoff of 510 eV, with no spin–orbit coupling, zero-point energy, tunnelling or entropy. The periodic cell has 296 sites and one defect, 11.8 Å from its images. Its size is fixed, as are the atoms at its second interface, 12.5 Å away through the NiAl and 11.0 Å on the other side. The perfect crystal's cell has 128 sites, and meshes that are about as dense. A learned potential proposed the defect's forms and the hops between them, some of several atoms at once, from 4.5 Å into the NiAl, where heights are negative, to 1.0 Å beyond the interface. The guest wasn't tried on the sites of the TaN or inside that, where it may lie lower. An optimiser of ours then relaxed on r²SCAN's forces the forms that might be lowest, and the forms and saddles of the lowest routes, aiming at 0.03 eV/Å, on 3 k-points and with a Gaussian smearing of 0.25 eV. Those runs had no spin. It passed by those of the host's hops that the potential, corrected by the case's DFT results, put about 0.3 eV or more under their route's top. Hops in which atoms pass from site to site in a ring round the cell, or that take an antisite about half its width from the rest of the defect, were left out. Each relaxed hop was traced from end to end, in steps that move no atom by more than about 1 Å, so a short one may have no points but its ends and its top. No frequencies were calculated. Each energy is a single point on 17 k-points, with a search for lower electronic states, extrapolated from a smearing of 0.15 eV. There the program solves a few k-points and interpolates to the rest, and the search's trials take a coarser mesh. The other methods are such single points on r²SCAN's deciding structures, on 17 k-points, scaled to their own volume of NiAl: PBEsol (480 eV, lengths × 0.9993) and RPBE (480 eV, lengths × 1.0186). Lengths, charges and moments are r²SCAN's. A route is a chain of hops that carries S on without end, at least partly along the named direction, and its migration barrier is its highest point over that defect's lowest form. A guest and its vacancy or extra atom travel together, within about half the cell's width, so routes on which they part are left out. Of the host's atoms only Ni was sent from site to site, so forms and routes with antisites weren't sought, though any that turned up count. They could raise or lower the barrier. Each migration barrier counts from the lowest state in its own cell, so where the interface binds the mover it can have a higher one than the crystal and still carry more.", "known_errors": "In random cases without a gap, a second search, twice as hard and on another potential, changed the easiest direction's value by 0.03 eV on average (2% of the mean value), and by over 0.1 eV in 4 of 32, and the other direction's by 0.02 eV on average (1% of the mean value), and by over 0.1 eV in 3 of 32. In tests, mostly of metals' grain boundaries, a new search in a cell of about twice the area changed the easiest direction's value by 0.15 eV on average (8% of the mean value), and by over 0.1 eV in 7 of 12, and the other direction's by 0.13 eV on average (6% of the mean value), and by over 0.1 eV in 3 of 11. One ordered boundary or interface at 0 K isn't a real one, which is more disordered and has many routes. ", "lab_check": "This sort missed its lab check, of activation energies along wires' interfaces. Differences between liners or caps were off by 0.39 eV, or 128% of their measured size. Real liners and caps are often amorphous, and ours are crystals.", "clean_interface": {"method": "r²SCAN", "surface_cells_of_wire_and_partner": [13, 20], "angle_between_their_shortest_lattice_vectors_deg": 16.1, "wire_strain_percent": 0, "partner_principal_strains_percent": [1.5, -0.6], "wire_thickness_A": 12.5, "partner_thickness_A": 11.0, "wire_atoms_in_a_full_layer": 26, "wire_atoms_added_at_the_interface": 0, "wires_outer_layers": [{"atoms": 26, "spacing_from_the_partners_first_layer_A": 2.31}], "pairs_across_the_interface": {"Al-N": {"shortest_A": 3.79}, "Al-Ta": {"shortest_A": 2.63, "within_3.49_A": {"pairs_per_nm2": 24.5, "mean_A": 2.92}}, "Ni-N": {"shortest_A": 3.62}, "Ni-Ta": {"shortest_A": 2.47, "within_3.53_A": {"pairs_per_nm2": 26.5, "mean_A": 2.9}}}, "work_of_separation_J_m2": 4.13, "work_of_parting_one_layer_within_the_wire_J_m2": 3.11, "found_by": "learned potentials' searches over translations and the number of the wire's formula units, with the lowest forms relaxed in r²SCAN. The orientation and termination were chosen, and the interface was kept sharp."}, "doubts": ["Some of these results are doubtful; see the notes after them."], "in_the_perfect_crystal": [{"defect": "S in place of Ni, with one Ni vacancy", "searched": {"PET-MAD": {"starts": 20, "forms": 8, "paths": 120}, "r²SCAN": {"forms": 2, "paths": 4, "further_tops_looked_at": 3}}, "forms": [{"form": "A", "S": {"neighbours_A": {"Al": [2.38, 2.38, 2.38, 2.38]}, "next_atom_beyond_those_A": 2.77, "Voronoi_volume_A3": 13.5, "from_the_nearest_Ni_site_A": 0.43, "Bader_charge_e": -1.9}, "emptiest_Ni_site_before_it_was_emptied": {"neighbours_A": {"Al": [2.48, 2.48, 2.48, 2.48, 2.48, 2.48, 2.48, 2.48], "Ni": [2.86, 2.86, 2.86, 2.86, 2.86, 2.86]}, "next_atom_beyond_those_A": 4.05, "Voronoi_volume_A3": 11.7}, "nearest_atom_to_that_site_now_A": 2.42, "S_to_that_A": 2.44, "over_the_lowest_form_eV": {"r²SCAN": 0.0}}, {"form": "B", "S": {"neighbours_A": {"Al": [2.42, 2.44, 2.54, 2.54, 2.56, 2.57, 2.71, 2.74], "Ni": [2.79, 2.8, 2.91, 2.97, 3.1, 3.11]}, "next_atom_beyond_those_A": 3.84, "Voronoi_volume_A3": 12.8, "from_the_nearest_Ni_site_A": 0.22, "Bader_charge_e": -1.77}, "emptiest_Ni_site_before_it_was_emptied": {"neighbours_A": {"Al": [2.48, 2.48, 2.48, 2.48, 2.48, 2.48, 2.48, 2.48], "Ni": [2.86, 2.86, 2.86, 2.86, 2.86, 2.86]}, "next_atom_beyond_those_A": 4.05, "Voronoi_volume_A3": 11.7}, "nearest_atom_to_that_site_now_A": 2.36, "S_to_that_A": 4.26, "over_the_lowest_form_eV": {"r²SCAN": 0.31}}], "main_hops": [{"hop": 1, "between_forms": ["A", "A"], "atoms_that_move_A": [["S", 2.01]], "S_at_the_top": {"neighbours_A": {"Al": [2.23, 2.23, 2.23, 2.24]}, "next_atom_beyond_those_A": 3.3, "Voronoi_volume_A3": 15.5, "Bader_charge_e": -1.84}, "top_over_its_two_ends_eV": {"r²SCAN": [0.7, 0.7]}, "top_over_the_lowest_form_eV": {"r²SCAN": 0.7}}, {"hop": 2, "between_forms": ["B", "A"], "atoms_that_move_A": [["Ni", 2.94]], "Ni_at_the_top": {"neighbours_A": {"S": [2.22], "Al": [2.23, 2.26, 2.31, 2.35]}, "next_atom_beyond_those_A": 2.95, "Voronoi_volume_A3": 14.7}, "top_over_its_two_ends_eV": {"r²SCAN": [2.37, 2.67]}, "top_over_the_lowest_form_eV": {"r²SCAN": 2.67}}], "lowest_route_in_any_direction": {"hops_in_a_repeat": 7, "repeat_A": 2.86, "highest_hop": 2, "migration_barrier_eV": {"r²SCAN": 2.67, "PBEsol": 2.5, "RPBE": 2.31}}}], "at_the_interface": [{"defect": "S in place of Ni, with one Ni vacancy", "searched": {"PET-MAD": {"starts": 292, "forms": 339, "paths": 508}, "r²SCAN": {"forms": 60, "paths": 40, "further_tops_looked_at": 29}}, "forms": [{"form": "A", "S": {"height_A": -0.52, "neighbours_A": {"Al": [2.24, 2.75, 2.76], "Ta": [2.35, 2.38, 2.56]}, "next_atom_beyond_those_A": 3.12, "Voronoi_volume_A3": 16.1, "from_the_nearest_Ni_site_A": 1.36}, "emptiest_Ni_site_before_it_was_emptied": {"height_A": -1.28, "neighbours_A": {"Al": [2.36, 2.4, 2.44, 2.45, 2.51, 2.64], "Ta": [2.48], "Ni": [2.71, 2.76, 2.84]}, "next_atom_beyond_those_A": 3.03, "Voronoi_volume_A3": 12.7}, "nearest_atom_to_that_site_now_A": 1.9, "S_to_that_A": 1.9, "over_the_lowest_form_eV": {"r²SCAN": 0.0}}, {"form": "B", "S": {"height_A": -0.55, "neighbours_A": {"Ni": [2.26], "Ta": [2.4, 2.42, 2.59], "Al": [2.73, 2.77, 2.78, 2.86]}, "next_atom_beyond_those_A": 2.95, "Voronoi_volume_A3": 14.3, "from_the_nearest_Ni_site_A": 0.61}, "emptiest_Ni_site_before_it_was_emptied": {"height_A": -1.28, "neighbours_A": {"Al": [2.36, 2.4, 2.44, 2.45, 2.51, 2.64], "Ta": [2.48], "Ni": [2.71, 2.76, 2.84]}, "next_atom_beyond_those_A": 3.03, "Voronoi_volume_A3": 12.7}, "nearest_atom_to_that_site_now_A": 1.87, "S_to_that_A": 3.91, "over_the_lowest_form_eV": {"r²SCAN": 0.6}}, {"form": "C", "S": {"height_A": -0.62, "neighbours_A": {"Ta": [2.38, 2.41, 2.65], "Al": [2.4, 2.96, 2.98], "Ni": [2.62, 2.89]}, "next_atom_beyond_those_A": 3.16, "Voronoi_volume_A3": 15.8, "from_the_nearest_Ni_site_A": 1.25}, "antisites": ["Al on Ni, 2.4 Å from the empty site"], "atoms_between_sites": ["S"], "element_of_the_empty_site": "Al", "emptiest_Ni_site_before_it_was_emptied": {"height_A": -1.03, "neighbours_A": {"Al": [2.43, 2.49, 2.5, 2.56, 2.6, 2.67], "Ni": [2.53, 2.86, 3.02, 3.15], "Ta": [2.74, 2.74, 2.87]}, "next_atom_beyond_those_A": 3.67, "Voronoi_volume_A3": 13.1}, "nearest_atom_to_that_site_now_A": 0.33, "S_to_that_A": 3.3, "host_atoms_well_off_their_sites": 1, "over_the_lowest_form_eV": {"r²SCAN": 0.84}}, {"form": "D", "S": {"height_A": -0.46, "neighbours_A": {"Al": [2.31, 2.59, 2.83], "Ta": [2.34, 2.38, 2.53]}, "next_atom_beyond_those_A": 3.01, "Voronoi_volume_A3": 14.3, "from_the_nearest_Ni_site_A": 0.78}, "emptiest_Ni_site_before_it_was_emptied": {"height_A": -3.15, "neighbours_A": {"Al": [2.48, 2.48, 2.49, 2.49, 2.49, 2.5, 2.51, 2.52], "Ni": [2.78, 2.79, 2.81, 2.94, 2.97, 2.99]}, "next_atom_beyond_those_A": 3.86, "Voronoi_volume_A3": 11.9}, "nearest_atom_to_that_site_now_A": 2.25, "S_to_that_A": 4.46, "over_the_lowest_form_eV": {"r²SCAN": 1.34}}, {"form": "E", "S": {"height_A": -0.55, "neighbours_A": {"Al": [2.29, 2.48], "Ta": [2.39, 2.4, 2.59]}, "next_atom_beyond_those_A": 2.9, "Voronoi_volume_A3": 14.7, "from_the_nearest_Ni_site_A": 0.73}, "emptiest_Ni_site_before_it_was_emptied": {"height_A": -3.16, "neighbours_A": {"Al": [2.43, 2.46, 2.48, 2.5, 2.51, 2.51, 2.51, 2.54], "Ni": [2.82, 2.83, 2.89, 2.89, 2.9, 2.97]}, "next_atom_beyond_those_A": 3.87, "Voronoi_volume_A3": 11.9}, "nearest_atom_to_that_site_now_A": 2.31, "S_to_that_A": 2.98, "over_the_lowest_form_eV": {"r²SCAN": 1.5}}], "main_hops": [{"hop": 1, "between_forms": ["B", "C"], "atoms_that_move_A": [["S", 3.2], ["Al", 2.4]], "S_at_the_top": {"height_A": -0.5, "neighbours_A": {"Al": [2.11, 2.28], "Ta": [2.25, 2.46]}, "next_atom_beyond_those_A": 2.83, "Voronoi_volume_A3": 16.2}, "top_over_its_two_ends_eV": {"r²SCAN": [3.16, 2.92]}, "top_over_the_lowest_form_eV": {"r²SCAN": 3.76}}, {"hop": 2, "between_forms": ["one that isn't listed", "D"], "atoms_that_move_A": [["Ni", 2.93]], "Ni_at_the_top": {"height_A": -2.02, "neighbours_A": {"Al": [2.21, 2.25, 2.29, 2.49]}, "next_atom_beyond_those_A": 2.74, "Voronoi_volume_A3": 15.6}, "top_over_the_lowest_form_eV": {"r²SCAN": 4.01}}, {"hop": 3, "between_forms": ["one that isn't listed", "one that isn't listed"], "atoms_that_move_A": [["Ni", 4.3]], "Ni_at_the_top": {"height_A": -1.51, "neighbours_A": {"S": [2.08], "Al": [2.18, 2.28], "Ni": [2.21]}, "next_atom_beyond_those_A": 2.79, "Voronoi_volume_A3": 13.9}, "top_over_the_lowest_form_eV": {"r²SCAN": 4.02}}, {"hop": 4, "between_forms": ["D", "E"], "atoms_that_move_A": [["Ni", 2.99]], "Ni_at_the_top": {"height_A": -3.32, "neighbours_A": {"Al": [2.16, 2.21, 2.27, 2.31]}, "next_atom_beyond_those_A": 2.83, "Voronoi_volume_A3": 15.2}, "top_over_its_two_ends_eV": {"r²SCAN": [2.71, 2.55]}, "top_over_the_lowest_form_eV": {"r²SCAN": 4.05}}, {"hop": 5, "between_forms": ["one that isn't listed", "one that isn't listed"], "atoms_that_move_A": [["Ni", 2.95]], "Ni_at_the_top": {"height_A": -3.27, "neighbours_A": {"Al": [2.16, 2.23, 2.26, 2.33]}, "next_atom_beyond_those_A": 2.87, "Voronoi_volume_A3": 15.3}, "top_over_the_lowest_form_eV": {"r²SCAN": 4.06}}], "lowest_route_along_[001]": {"hops_in_a_repeat": 37, "repeat_A": {"[001]": 14.32, "[1-10]": 4.05}, "highest_hop": 5, "migration_barrier_eV": {"r²SCAN": 4.06, "PBEsol": 3.75, "RPBE": 3.51}}, "lowest_route_along_[1-10]": {"hops_in_a_repeat": 37, "repeat_A": {"[001]": 14.32, "[1-10]": 4.05}, "highest_hop": 5, "migration_barrier_eV": {"r²SCAN": 4.06, "PBEsol": 3.75, "RPBE": 3.51}}}], "result": {"in the perfect crystal": {"migration_barrier_eV": {"r²SCAN": 2.67, "PBEsol": 2.5, "RPBE": 2.31}}, "along [001]": {"migration_barrier_eV": {"r²SCAN": 4.06, "PBEsol": 3.75, "RPBE": 3.51}}, "along [1-10]": {"migration_barrier_eV": {"r²SCAN": 4.06, "PBEsol": 3.75, "RPBE": 3.51}}, "segregation_energy_eV_negative_if_bound": {"r²SCAN": -2.61, "PBEsol": -2.42, "RPBE": -2.33}, "easiest_top_over_the_lowest_state_in_the_perfect_crystal_eV": {"r²SCAN": 1.45, "PBEsol": 1.34, "RPBE": 1.18}, "easiest_direction_less_the_perfect_crystal_eV": {"r²SCAN": 1.39, "PBEsol": 1.25, "RPBE": 1.2}, "agreement": "The methods agree on the sign. In r²SCAN, PBEsol and RPBE the migration barrier is higher along the interface. They span 0.19 eV, or 14% of the largest.", "with_the_segregation_energy_counted": {"about": "That difference plus the segregation energy is the change in the activation energy of the flux that this defect carries, while it's dilute and in equilibrium with the perfect crystal. A strongly bound one soon fills its sites, and then gains less. Another defect may carry more.", "easiest_direction_less_the_perfect_crystal_eV": {"r²SCAN": -1.22, "PBEsol": -1.16, "RPBE": -1.13}, "agreement": "The methods agree on the sign. In r²SCAN, PBEsol and RPBE that flux has a lower activation energy along the interface. They span 0.09 eV, or 7% of the largest."}, "log10_rates": {"about": "The common logarithm of (kT/h) exp(−E/kT), per second, with that migration barrier as E. The prefactor is assumed, and entropies and correlation are left out, so it may be off by a few powers of ten. It's for a defect that is already there.", "at_100_C": {"easiest direction": {"r²SCAN": -41.9, "PBEsol": -37.8, "RPBE": -34.5, "spread": 7.4}, "perfect crystal": {"r²SCAN": -23.2, "PBEsol": -20.9, "RPBE": -18.3, "spread": 4.9}}, "at_400_C": {"easiest direction": {"r²SCAN": -17.2, "PBEsol": -14.9, "RPBE": -13.1, "spread": 4.1}, "perfect crystal": {"r²SCAN": -6.8, "PBEsol": -5.6, "RPBE": -4.1, "spread": 2.7}}}}, "structures": {"of": "S in place of Ni, with one Ni vacancy, at the interface, relaxed in r²SCAN", "cell_A": [[-8.5906, 8.0993, 0.0], [-5.7271, -12.149, 0.0], [-0.0582, 0.4346, 23.472]], "interface_at_z_A": 11.74, "symbols": "Al Al Al Al Al Al Al Al Al Al Al Al Al N N N N N N N N N N N N N N N N N N N N Ta Ta Ta Ta Ta Ta Ta Ta Ta Ta Ta Ta Ta Ta Ta Ta Ta Ta Ta Ta Ni Ni Ni Ni Ni Ni Ni Ni Ni Ni Ni Ni Ni Al Al Al Al Al Al Al Al Al Al Al Al Al Al Al Al Al Al Al Al Al Al Al Al Al Al Al Al Al Al Al Al Al Al Al Al Al Al Al Al Al Al Al Al Al Al Al Al Al Al Al Al Al Al Al Al Al Al Al Al Al Al Al Al Al Ta Ta Ta Ta Ta Ta Ta Ta Ta Ta Ta Ta Ta Ta Ta Ta Ta Ta Ta Ta N N N N N N N N N N N N N N N N N N N N Ta Ta Ta Ta Ta Ta Ta Ta Ta Ta Ta Ta Ta Ta Ta Ta Ta Ta Ta Ta N N N N N N N N N N N N N N N N N N N N Ta Ta Ta Ta Ta Ta Ta Ta Ta Ta Ta Ta Ta Ta Ta Ta Ta Ta Ta Ta Ni Ni Ni Ni Ni Ni Ni Ni Ni Ni Ni Ni Ni Ni Ni Ni Ni Ni Ni Ni Ni Ni Ni Ni Ni Ni Ni Ni Ni Ni Ni Ni Ni Ni Ni Ni Ni Ni Ni Ni Ni Ni Ni Ni Ni Ni Ni Ni Ni Ni Ni Ni Ni Ni Ni Ni Ni Ni Ni Ni Ni Ni Ni S", "lowest_form_A": [[3.98, 1.94, 0.38], [3.86, 6.14, 0.37], [6.63, -1.96, 0.76], [6.76, 2.29, 0.41], [6.88, 6.43, 0.41], [6.65, 10.15, 0.38], [9.5, -2.37, 0.36], [9.32, 2.02, 0.49], [9.72, 6.19, 0.52], [3.87, -1.6, 0.38], [12.14, 1.88, 0.44], [12.32, 5.94, 0.4], [9.38, -5.87, 0.36], [4.22, 6.55, 20.05], [7.08, 7.33, 20.07], [3.52, 3.7, 20.08], [6.37, 4.5, 20.1], [9.24, 5.31, 20.11], [2.79, 0.86, 20.07], [5.66, 1.66, 20.1], [8.54, 2.48, 20.09], [11.43, 3.31, 20.09], [7.81, 10.17, 20.08], [4.94, -1.16, 20.11], [7.82, -0.34, 20.09], [10.7, 0.48, 20.05], [4.97, 9.37, 20.08], [9.96, 8.14, 20.08], [7.13, -3.19, 20.1], [9.97, -2.36, 20.05], [12.12, 6.14, 20.08], [9.26, -5.2, 20.05], [5.68, 12.22, 20.07], [3.76, 8.17, 21.52], [6.63, 8.91, 21.55], [3.02, 5.34, 21.52], [5.82, 6.12, 21.52], [8.69, 6.94, 21.54], [2.3, 2.49, 21.53], [5.16, 3.28, 21.54], [8.04, 4.05, 21.6], [10.93, 4.97, 21.6], [1.61, -0.35, 21.52], [4.39, 0.44, 21.56], [7.35, 1.25, 21.55], [10.27, 2.1, 21.53], [13.14, 2.91, 21.53], [3.75, -2.44, 21.5], [6.64, -1.56, 21.6], [9.51, -0.69, 21.48], [5.93, -4.38, 21.54], [8.85, -3.58, 21.54], [8.06, -6.39, 21.52], [2.24, 0.24, 0.31], [2.59, 3.9, 0.33], [5.13, -3.79, 0.32], [5.72, 0.19, 0.23], [5.4, 4.26, 0.3], [5.15, 8.22, 0.25], [7.6, -4.04, 0.21], [8.22, -0.26, 0.26], [8.16, 4.39, 0.48], [8.35, 8.36, 0.34], [10.76, -0.13, 0.26], [10.86, 3.87, 0.51], [13.75, 3.96, 0.28], [3.87, 4.13, 2.37], [12.34, 0.03, 2.37], [6.72, 0.11, 2.47], [6.7, 4.2, 2.45], [6.7, 8.25, 2.37], [0.9, 0.08, 2.36], [9.5, 0.03, 2.42], [9.51, 4.14, 2.52], [9.55, 8.23, 2.45], [3.85, 0.15, 2.4], [12.35, 4.06, 2.42], [6.6, -4.0, 2.47], [9.48, -4.05, 2.38], [3.8, 6.19, 4.39], [12.39, 2.12, 4.45], [6.65, 2.14, 4.53], [6.66, 6.2, 4.46], [6.67, 10.24, 4.41], [0.92, 2.14, 4.39], [9.49, 2.14, 4.54], [9.53, 6.19, 4.53], [3.75, -1.89, 4.51], [3.8, 2.15, 4.41], [6.65, -5.96, 4.48], [6.63, -1.9, 4.51], [9.55, -1.91, 4.46], [3.82, 8.26, 6.43], [12.4, 4.21, 6.46], [6.62, 4.18, 6.54], [6.68, 8.23, 6.44], [0.91, 0.17, 6.39], [9.52, -3.87, 6.4], [9.53, 4.19, 6.56], [9.49, 8.24, 6.54], [3.74, 0.15, 6.48], [3.78, 4.2, 6.42], [6.62, -3.87, 6.48], [6.61, 0.16, 6.55], [9.49, 0.18, 6.47], [12.48, 2.23, 8.5], [6.72, -5.82, 8.55], [6.61, 6.14, 8.54], [6.64, 10.2, 8.53], [0.91, 2.26, 8.48], [9.51, -1.71, 8.44], [9.57, 6.2, 8.57], [3.7, -1.9, 8.6], [3.68, 2.16, 8.52], [3.75, 6.23, 8.46], [6.62, -1.76, 8.58], [6.57, 2.19, 8.58], [9.57, 2.25, 8.54], [12.46, 4.38, 10.52], [6.75, -3.6, 10.53], [6.66, 7.8, 10.59], [0.7, -0.05, 10.45], [9.6, -3.5, 10.26], [9.56, 0.52, 10.57], [9.56, 8.23, 10.59], [3.39, 0.18, 10.54], [3.67, 4.04, 10.51], [3.79, 8.28, 10.19], [6.54, 0.1, 10.57], [6.47, 4.34, 10.58], [9.66, 4.0, 10.57], [3.78, 8.15, 12.83], [6.66, 9.01, 12.96], [3.09, 5.33, 12.87], [6.0, 6.13, 12.88], [8.76, 6.96, 12.91], [2.44, 2.44, 12.87], [5.23, 3.31, 12.89], [8.04, 4.11, 12.9], [10.9, 4.9, 12.88], [1.7, -0.38, 12.92], [4.57, 0.44, 12.9], [7.37, 1.25, 12.9], [10.14, 2.06, 12.88], [13.08, 2.86, 12.87], [3.78, -2.37, 12.92], [6.65, -1.63, 12.86], [9.51, -0.83, 12.91], [5.82, -4.42, 12.91], [8.74, -3.64, 12.86], [8.02, -6.51, 12.89], [4.27, 6.52, 14.32], [7.12, 7.36, 14.38], [3.55, 3.69, 14.34], [6.41, 4.5, 14.37], [9.26, 5.31, 14.35], [2.86, 0.85, 14.36], [5.7, 1.68, 14.36], [8.53, 2.47, 14.36], [11.39, 3.27, 14.33], [7.85, 10.18, 14.38], [4.99, -1.18, 14.36], [7.83, -0.38, 14.34], [10.68, 0.45, 14.32], [4.97, 9.38, 14.34], [9.96, 8.15, 14.38], [7.11, -3.21, 14.34], [9.98, -2.41, 14.34], [12.11, 6.11, 14.34], [9.28, -5.24, 14.33], [5.69, 12.19, 14.35], [3.77, 8.15, 15.74], [6.63, 8.96, 15.79], [3.06, 5.31, 15.75], [5.92, 6.13, 15.77], [8.78, 6.93, 15.79], [2.35, 2.48, 15.76], [5.21, 3.29, 15.78], [8.07, 4.1, 15.78], [10.92, 4.9, 15.77], [1.63, -0.35, 15.78], [4.5, 0.46, 15.78], [7.35, 1.26, 15.78], [10.21, 2.07, 15.76], [13.07, 2.88, 15.76], [3.78, -2.38, 15.8], [6.64, -1.58, 15.77], [9.5, -0.77, 15.76], [5.92, -4.41, 15.78], [8.78, -3.61, 15.76], [8.07, -6.44, 15.76], [4.24, 6.53, 17.2], [7.11, 7.34, 17.23], [3.53, 3.69, 17.21], [6.4, 4.5, 17.22], [9.26, 5.31, 17.23], [2.82, 0.86, 17.22], [5.68, 1.67, 17.22], [8.54, 2.48, 17.22], [11.4, 3.29, 17.21], [7.83, 10.18, 17.22], [4.97, -1.17, 17.23], [7.82, -0.36, 17.22], [10.69, 0.46, 17.2], [4.96, 9.37, 17.21], [9.97, 8.14, 17.23], [7.11, -3.19, 17.22], [9.98, -2.39, 17.2], [12.12, 6.12, 17.22], [9.26, -5.22, 17.2], [5.68, 12.2, 17.21], [3.77, 8.16, 18.64], [6.63, 8.96, 18.66], [3.05, 5.32, 18.64], [5.91, 6.12, 18.66], [8.77, 6.93, 18.67], [2.33, 2.49, 18.65], [5.2, 3.29, 18.66], [8.06, 4.1, 18.68], [10.92, 4.91, 18.67], [1.62, -0.35, 18.65], [4.48, 0.45, 18.67], [7.34, 1.27, 18.67], [10.21, 2.09, 18.66], [13.07, 2.9, 18.65], [3.77, -2.38, 18.66], [6.63, -1.57, 18.68], [9.49, -0.75, 18.64], [5.92, -4.4, 18.66], [8.78, -3.58, 18.65], [8.06, -6.42, 18.65], [2.38, 2.1, 2.34], [10.92, -2.02, 2.35], [5.17, -1.91, 2.57], [5.34, 2.15, 2.43], [5.29, 6.19, 2.37], [5.18, 10.18, 2.38], [8.14, -2.0, 2.54], [8.08, 2.14, 2.55], [8.16, 6.21, 2.49], [2.42, -1.87, 2.37], [10.85, 2.07, 2.51], [10.97, 6.13, 2.53], [8.0, -6.04, 2.41], [2.38, 4.15, 4.36], [10.94, 0.13, 4.43], [5.22, 0.12, 4.48], [5.24, 4.17, 4.45], [5.24, 8.22, 4.36], [13.81, 4.14, 4.4], [8.08, 0.08, 4.5], [8.08, 4.18, 4.54], [8.11, 8.2, 4.44], [2.35, 0.15, 4.38], [10.95, 4.14, 4.51], [5.19, -3.92, 4.5], [8.07, -3.93, 4.45], [10.96, -1.85, 6.45], [10.98, 2.18, 6.5], [5.17, 2.16, 6.52], [5.22, 6.23, 6.46], [5.26, 10.29, 6.47], [8.09, -5.86, 6.45], [8.05, 2.2, 6.58], [8.08, 6.18, 6.54], [2.33, -1.85, 6.51], [2.34, 2.18, 6.41], [10.96, 6.23, 6.52], [5.17, -1.86, 6.57], [8.05, -1.85, 6.49], [10.92, 0.24, 8.39], [11.07, 4.26, 8.53], [5.1, 4.16, 8.53], [5.3, 8.2, 8.4], [13.84, 4.3, 8.41], [8.09, -3.75, 8.39], [8.07, 4.18, 8.61], [8.06, 8.16, 8.58], [2.21, 0.16, 8.46], [2.34, 4.23, 8.38], [5.25, -3.87, 8.56], [5.07, 0.18, 8.58], [8.08, 0.27, 8.59], [11.42, 2.28, 10.72], [11.07, 6.33, 10.65], [4.72, 6.18, 10.73], [5.38, 9.88, 10.73], [8.28, -1.62, 10.62], [8.29, 5.97, 10.62], [7.91, 10.1, 10.7], [10.86, -1.58, 10.61], [4.95, -1.72, 10.73], [5.13, 2.05, 10.64], [7.88, 2.33, 10.65], [9.33, -5.51, 11.21]], "top_of_the_easiest_route_A": [[3.98, 1.94, 0.38], [3.86, 6.14, 0.37], [6.63, -1.96, 0.76], [6.76, 2.29, 0.41], [6.88, 6.43, 0.41], [6.65, 10.15, 0.38], [9.5, -2.37, 0.36], [9.32, 2.02, 0.49], [9.72, 6.19, 0.52], [3.87, -1.6, 0.38], [12.14, 1.88, 0.44], [12.32, 5.94, 0.4], [9.38, -5.87, 0.36], [4.22, 6.55, 20.05], [7.08, 7.33, 20.07], [3.52, 3.7, 20.08], [6.37, 4.5, 20.1], [9.24, 5.31, 20.11], [2.79, 0.86, 20.07], [5.66, 1.66, 20.1], [8.54, 2.48, 20.09], [11.43, 3.31, 20.09], [7.81, 10.17, 20.08], [4.94, -1.16, 20.11], [7.82, -0.34, 20.09], [10.7, 0.48, 20.05], [4.97, 9.37, 20.08], [9.96, 8.14, 20.08], [7.13, -3.19, 20.1], [9.97, -2.36, 20.05], [12.12, 6.14, 20.08], [9.26, -5.2, 20.05], [5.68, 12.22, 20.07], [3.76, 8.17, 21.52], [6.63, 8.91, 21.55], [3.02, 5.34, 21.52], [5.82, 6.12, 21.52], [8.69, 6.94, 21.54], [2.3, 2.49, 21.53], [5.16, 3.28, 21.54], [8.04, 4.05, 21.6], [10.93, 4.97, 21.6], [1.61, -0.35, 21.52], [4.39, 0.44, 21.56], [7.35, 1.25, 21.55], [10.27, 2.1, 21.53], [13.14, 2.91, 21.53], [3.75, -2.44, 21.5], [6.64, -1.56, 21.6], [9.51, -0.69, 21.48], [5.93, -4.38, 21.54], [8.85, -3.58, 21.54], [8.06, -6.39, 21.52], [2.24, 0.24, 0.31], [2.59, 3.9, 0.33], [5.13, -3.79, 0.32], [5.72, 0.19, 0.23], [5.4, 4.26, 0.3], [5.15, 8.22, 0.25], [7.6, -4.04, 0.21], [8.22, -0.26, 0.26], [8.16, 4.39, 0.48], [8.35, 8.36, 0.34], [10.76, -0.13, 0.26], [10.86, 3.87, 0.51], [13.75, 3.96, 0.28], [3.88, 4.09, 2.37], [12.34, 0.01, 2.38], [6.73, 0.07, 2.45], [6.7, 4.17, 2.45], [6.7, 8.22, 2.38], [0.9, 0.05, 2.36], [9.52, -0.01, 2.39], [9.5, 4.11, 2.51], [9.54, 8.18, 2.44], [3.84, 0.12, 2.38], [12.36, 4.03, 2.43], [6.62, -4.04, 2.46], [9.51, -4.08, 2.39], [3.81, 6.13, 4.39], [12.38, 2.07, 4.46], [6.65, 2.06, 4.48], [6.66, 6.15, 4.47], [6.67, 10.18, 4.41], [0.96, 2.06, 4.4], [9.48, 2.07, 4.54], [9.52, 6.11, 4.52], [3.74, -1.98, 4.48], [3.84, 2.07, 4.43], [6.67, -6.05, 4.48], [6.67, -2.02, 4.45], [9.57, -2.01, 4.44], [3.8, 8.18, 6.43], [12.38, 4.1, 6.46], [6.63, 4.16, 6.52], [6.69, 8.15, 6.44], [0.94, 0.06, 6.41], [9.59, -4.02, 6.41], [9.52, 4.09, 6.54], [9.49, 8.13, 6.52], [3.85, 0.02, 6.5], [3.8, 4.1, 6.44], [6.66, -4.01, 6.47], [6.64, -0.04, 6.28], [9.44, 0.07, 6.5], [12.44, 2.12, 8.49], [6.69, -5.97, 8.48], [6.61, 6.07, 8.54], [6.64, 10.14, 8.53], [0.97, 2.08, 8.45], [9.53, -1.96, 8.44], [9.6, 6.15, 8.57], [3.74, -2.02, 8.54], [3.89, 1.93, 8.52], [3.72, 6.17, 8.46], [6.6, -1.95, 8.48], [6.62, 2.54, 8.6], [9.46, 2.09, 8.51], [12.5, 4.35, 10.53], [6.81, -3.77, 10.46], [6.64, 7.76, 10.59], [0.76, 0.05, 10.44], [9.76, -4.1, 10.47], [9.74, 0.58, 10.61], [9.52, 8.12, 10.57], [3.61, -0.19, 10.48], [3.73, 3.91, 10.58], [3.83, 8.22, 10.2], [6.47, -0.05, 10.68], [6.49, 4.32, 10.62], [9.69, 3.9, 10.59], [3.76, 8.16, 12.83], [6.66, 9.03, 12.95], [3.09, 5.35, 12.89], [5.99, 6.15, 12.89], [8.75, 6.96, 12.92], [2.32, 2.56, 12.84], [5.21, 3.34, 12.92], [8.04, 4.12, 12.91], [10.9, 4.9, 12.89], [1.69, -0.33, 12.89], [4.54, 0.5, 12.88], [7.35, 1.28, 12.91], [10.13, 2.06, 12.9], [13.1, 2.88, 12.89], [3.77, -2.36, 12.9], [6.64, -1.61, 12.91], [9.49, -0.77, 12.98], [5.83, -4.4, 12.89], [8.71, -3.57, 12.91], [8.04, -6.46, 12.83], [4.27, 6.54, 14.33], [7.11, 7.37, 14.38], [3.53, 3.72, 14.35], [6.41, 4.52, 14.38], [9.25, 5.32, 14.36], [2.84, 0.9, 14.33], [5.68, 1.7, 14.36], [8.52, 2.49, 14.38], [11.39, 3.29, 14.34], [7.85, 10.2, 14.37], [4.99, -1.16, 14.34], [7.82, -0.35, 14.38], [10.68, 0.48, 14.35], [4.97, 9.39, 14.34], [9.96, 8.17, 14.37], [7.09, -3.2, 14.37], [9.97, -2.38, 14.38], [12.1, 6.12, 14.33], [9.24, -5.21, 14.33], [5.68, 12.21, 14.33], [3.77, 8.16, 15.75], [6.63, 8.98, 15.79], [3.05, 5.33, 15.77], [5.92, 6.14, 15.78], [8.78, 6.95, 15.79], [2.34, 2.5, 15.75], [5.2, 3.31, 15.78], [8.06, 4.11, 15.79], [10.92, 4.92, 15.78], [1.62, -0.33, 15.76], [4.49, 0.47, 15.77], [7.34, 1.28, 15.79], [10.21, 2.09, 15.78], [13.07, 2.9, 15.76], [3.77, -2.36, 15.78], [6.63, -1.56, 15.79], [9.49, -0.75, 15.8], [5.91, -4.4, 15.78], [8.77, -3.59, 15.78], [8.06, -6.42, 15.75], [4.24, 6.54, 17.21], [7.11, 7.35, 17.23], [3.53, 3.7, 17.21], [6.39, 4.51, 17.23], [9.26, 5.32, 17.23], [2.81, 0.87, 17.21], [5.67, 1.68, 17.23], [8.54, 2.49, 17.23], [11.4, 3.3, 17.22], [7.82, 10.19, 17.22], [4.96, -1.15, 17.23], [7.81, -0.35, 17.23], [10.69, 0.47, 17.21], [4.96, 9.38, 17.21], [9.97, 8.15, 17.23], [7.1, -3.18, 17.23], [9.97, -2.37, 17.21], [12.12, 6.13, 17.21], [9.25, -5.21, 17.2], [5.68, 12.21, 17.2], [3.77, 8.17, 18.64], [6.63, 8.97, 18.66], [3.05, 5.33, 18.65], [5.91, 6.13, 18.66], [8.77, 6.93, 18.67], [2.33, 2.49, 18.65], [5.19, 3.29, 18.67], [8.06, 4.1, 18.68], [10.92, 4.92, 18.67], [1.62, -0.35, 18.65], [4.48, 0.46, 18.66], [7.34, 1.27, 18.67], [10.21, 2.1, 18.66], [13.07, 2.9, 18.65], [3.76, -2.38, 18.66], [6.62, -1.56, 18.69], [9.49, -0.74, 18.65], [5.91, -4.4, 18.66], [8.77, -3.58, 18.65], [8.06, -6.42, 18.64], [2.38, 2.07, 2.34], [10.95, -2.07, 2.34], [5.15, -1.96, 2.55], [5.34, 2.1, 2.42], [5.29, 6.17, 2.37], [5.19, 10.15, 2.38], [8.17, -2.04, 2.51], [8.09, 2.1, 2.53], [8.15, 6.18, 2.49], [2.41, -1.91, 2.37], [10.86, 2.04, 2.51], [10.97, 6.1, 2.53], [8.02, -6.07, 2.41], [2.42, 4.07, 4.38], [10.94, 0.07, 4.43], [5.19, 0.01, 4.4], [5.25, 4.1, 4.46], [5.23, 8.16, 4.38], [13.82, 4.09, 4.43], [8.15, -0.01, 4.43], [8.07, 4.11, 4.53], [8.1, 8.13, 4.43], [2.38, 0.07, 4.38], [10.93, 4.07, 4.51], [5.2, -4.01, 4.49], [8.11, -4.02, 4.43], [10.95, -1.92, 6.41], [10.92, 2.05, 6.53], [5.29, 2.05, 6.54], [5.2, 6.16, 6.46], [5.27, 10.18, 6.45], [8.12, -6.0, 6.44], [7.98, 2.09, 6.55], [8.1, 6.11, 6.55], [2.37, -1.94, 6.51], [2.45, 2.03, 6.46], [10.95, 6.14, 6.49], [5.18, -2.06, 6.45], [8.11, -2.03, 6.49], [10.88, 0.09, 8.42], [11.05, 4.13, 8.53], [5.01, 4.2, 8.55], [5.28, 8.14, 8.39], [13.83, 4.14, 8.4], [8.17, -3.98, 8.41], [8.23, 4.2, 8.63], [8.02, 8.07, 8.57], [2.28, 0.02, 8.44], [2.39, 4.08, 8.45], [5.24, -3.95, 8.54], [6.61, 0.38, 8.47], [11.53, 2.27, 10.82], [11.08, 6.27, 10.64], [4.71, 6.09, 10.74], [5.4, 9.93, 10.71], [8.12, -5.74, 10.45], [8.34, 5.91, 10.65], [7.92, 10.01, 10.68], [2.42, 1.79, 10.46], [10.82, -1.69, 10.54], [5.09, -2.04, 10.7], [5.25, 2.0, 10.66], [7.92, 2.21, 10.62], [8.6, -1.89, 11.04]]}, "notes_on_the_results": {"doubts": ["For S in place of Ni, with one Ni vacancy, at the interface: in this narrow cell it can travel through its periodic image, by a closed row of displaced atoms or by leaving a part of itself behind, which is no lone defect's route. Such forms, and the hops whose proposed paths do so, were set aside. ", "For S in place of Ni, with one Ni vacancy, at the interface: its route along [001] passes a form with an atom on another element's site, and such routes weren't sought systematically.", "For S in place of Ni, with one Ni vacancy, at the interface: its route along [1-10] passes a form with an atom on another element's site, and such routes weren't sought systematically.", "At the interface a lone Ni vacancy's lowest route passes through antisites in r²SCAN. Those weren't sought systematically beside the guest, so the guest's barrier may be too high, and its values don't compare with that vacancy's."]}, "run_times": ["search for forms and paths on the learned potential PET-MAD, 3 runs (127 to 295 atoms): 24 to 13,860 s each on 16 vCPUs (AMD EPYC, AMD EPYC 9755).", "r²SCAN relaxations of forms, paths and saddles in the DFT code, 43 runs (127 to 295 atoms): 9 to 288 s each on one H100.", "force constants on the learned potential PET-MAD, from which DFT's optimiser starts, 33 runs (127 to 295 atoms): 58 to 609 s each on 8 vCPUs (AMD EPYC, AMD EPYC 9755, Intel Xeon).", "search for forms and paths on the learned potential PET-MAD, 25 runs (127 to 295 atoms): 2 to 4,989 s each on 8 vCPUs (AMD EPYC, AMD EPYC 9755, Intel Xeon).", "r²SCAN single point, with a search for lower electronic states, in the DFT code, 14 runs (127 to 295 atoms): 34 to 173 s each on one H100.", "PBEsol stresses of the perfect crystal, for its lattice, in the DFT code (2 atoms): 5 s on 16 vCPUs (AMD EPYC).", "PBEsol single point, with a search for lower electronic states, in the DFT code, 5 runs (127 to 295 atoms): 19 to 58 s each on one H100.", "RPBE stresses of the perfect crystal, for its lattice, in the DFT code (2 atoms): 7 s on 16 vCPUs (AMD EPYC).", "RPBE single point, with a search for lower electronic states, in the DFT code, 5 runs (127 to 295 atoms): 21 to 51 s each on one H100.", "r²SCAN single point, with a search for lower electronic states, in the DFT code, 2 runs (128 to 296 atoms): 31 to 91 s each on one H200.", "PBEsol single point, with a search for lower electronic states, in the DFT code, 2 runs (128 to 296 atoms): 17 to 43 s each on one H200.", "RPBE single point, with a search for lower electronic states, in the DFT code, 2 runs (128 to 296 atoms): 22 to 45 s each on one H200.", "r²SCAN relaxations of forms, paths and saddles in the DFT code, 8 runs (127 atoms): 66 to 2,285 s each on 8 vCPUs (AMD EPYC, Intel Xeon)."]}